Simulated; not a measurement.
{"formula": "Y2Ni16Ga", "space_group": "R3m", "property": "magnetic moments under pressure", "method": {"name": "r²SCAN, from cells of slightly less and more volume with the shape and atoms relaxed, at 0 K", "program": "dft", "known_error": "In our tests of r²SCAN on three strongly magnetic metals, the net moment's fall with pressure was within 12% of the measured one in two of them, but three times too small in YFe₂, and in 29 crystals whose d ln m/d ln V was 1 or more, another meta-GGA found no magnetic order in half, and typically differed by a factor of two in the rest."}, "notes": ["The remaining notes are on the crystal's structure and ground state.", "r²SCAN can give a metal moments that are too large, or that the real one lacks, and can choose the wrong order."], "structure": {"cell": {"a": 8.231, "c": 12.015}, "sites": [["Y", "3a", 0, 0, 0], ["Y", "3a", 0, 0, 0.3129], ["Ni", "3a", 0, 0, 0.5535], ["Ni", "9b", 0.1675, 0.8325, 0.1425], ["Ni", "9b", 0.1671, 0.8329, 0.4872], ["Ni", "9b", 0.166, 0.834, 0.8318], ["Ni", "18c", -0.0001, 0.2961, 0.6531], ["Ga", "3a", 0, 0, 0.7471]], "relaxed_in": "r²SCAN", "starting_structure": "a calculated one from the Alexandria database"}, "values": {"log_moment_slope_with_log_volume": 2.23, "hydrostatic_bulk_modulus_GPa": 170}, "ground_state": {"method": "r²SCAN", "program": "dft", "energy_above_hull_meV_per_atom": 29, "magnetic_order": "ferromagnetic"}, "notes_on_the_results": {"notes": ["With 2% less and more volume (steps of 0.02 in ln V), and the shape and atoms relaxed, in the same magnetic order, the pressure changes by +3.59 and −3.23 GPa, which is a bulk modulus of 170 GPa. Each 1% of volume changes a by 0.35% and c by 0.31%.", "The integral of the spin density's size, which is 0.49 μB per atom, changes by −4.08% when squeezed and by +4.85% when stretched, so d ln m/d ln V is 2.23. The net moment changes by −0.250 and +0.316 μB per formula unit."]}, "run_times": {"this_property": ["r²SCAN relaxation in a fixed cell, 5 runs (19 atoms, 400 k-points, spin-polarised): from 90 s (2 steps) to 2.9 min (4 steps) on 16 vCPUs (Intel Xeon), summing to 12 min."]}}